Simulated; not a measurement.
{"formula": "CaMn2Sb2", "space_group": "P-3m1", "property": "dielectric response", "method": {"name": "r²SCAN+rVV10 finite displacements for the vibrations and the Born charges, by forces and Berry phases, and HSE06 perturbation theory for the electronic permittivity, at 0 K, in its magnetic order", "program": "dft", "known_error": "In our tests of this method on magnetic insulators in which HSE06 gave a value, most of them with a U, the electronic permittivity was typically 5% from the measured one (12 crystals, whose mean errors reached 10%), and the static one typically 7% (15, many measured at room temperature, whose mean errors reached 21%)."}, "notes": ["Perturbation theory here doesn't take r²SCAN with spin, so the electronic permittivity is HSE06's, on the same structure.", "The indices and the reflectance, at normal incidence, hold well below the gap and above the vibrations, and the polarisability is by Clausius and Mossotti's relation. A single permittivity is a mean over directions, and the single index and the reflectance follow from the mean electronic permittivity. The principal indices are listed lowest first, and the birefringence is their spread.", "Tensors have x along a and y in the plane of a and b, and a Born tensor is that of the atom at its site's listed position, with a row for each direction of the field.", "The listed frequencies are harmonic, at Γ and transverse, with each degenerate set given once. Stability away from Γ wasn't calculated.", "The values leave out spin–orbit coupling.", "The remaining notes are on the crystal's structure and ground state.", "A non-collinear magnetic order, of which none was calculated, may be lower.", "Without a U, the gap in r²SCAN+rVV10 of a compound with moments on an open d shell can be several times too narrow.", "With spin–orbit coupling a gap in r²SCAN+rVV10 is usually too narrow, so it needn't be nearer the real one than the gap without.", "r²SCAN+rVV10 can choose the wrong magnetic order, or give one to a crystal that really has none."], "caution": "Some of these results are doubtful; see the notes after them.", "values": {"static_permittivity": 13.8, "electronic_permittivity": 9.85, "ionic_permittivity": 3.96, "refractive_index": 3.14, "principal_refractive_indices": [3.12, 3.12, 3.173], "birefringence": 0.053, "reflectance_below_the_gap": 0.267, "electronic_polarisability_Å3_per_formula_unit": 23.1, "static_permittivity_tensor": [[13.1, 0, 0], [0, 13.1, 0], [0, 0, 15.2]], "electronic_permittivity_tensor": [[9.74, 0, 0], [0, 9.74, 0], [0, 0, 10.1]], "born_charges_e": [{"site": "Ca", "mean": 2.59, "tensor": [[2.22, 0, 0], [0, 2.22, 0], [0, 0, 3.35]]}, {"site": "Mn", "mean": 1.22, "tensor": [[1.33, 0, 0], [0, 1.33, 0], [0, 0, 1.02]]}, {"site": "Sb", "mean": -2.52, "tensor": [[-2.43, 0, 0], [0, -2.43, 0], [0, 0, -2.69]]}], "infrared_active_frequencies_cm-1": [146, 178, 188, 211], "permittivity_that_each_adds": [0.53, 1.62, 1.72, 0.09], "other_optical_frequencies_cm-1": [71, 125, 179, 180], "highest_polar_longitudinal_frequency_cm-1": 225}, "structure": {"cell": {"a": 4.499, "c": 7.406}, "sites": [["Ca", "1a", 0, 0, 0], ["Mn", "2d", "1/3", "2/3", 0.3807], ["Sb", "2d", "1/3", "2/3", 0.7467]], "relaxed_in": "r²SCAN+rVV10", "starting_structure": "a calculated one from the Materials Project"}, "ground_state": {"method": "r²SCAN+rVV10", "program": "dft", "energy_above_hull_meV_per_atom": 0, "magnetic_order": "antiferromagnetic"}, "notes_on_the_results": {"notes": ["Of the 3.96 that the ions add to the mean permittivity, 1.72 comes from the vibration at 188 cm⁻¹ (kinetic energy 51% Mn, 38% Sb and 11% Ca), 1.62 from that at 178 cm⁻¹ (82% Ca and 17% Sb) and 0.53 from that at 146 cm⁻¹ (79% Ca and 21% Mn). The polar vibrations' mean frequency, weighted by what each adds and taken over inverse squares, is 177 cm⁻¹.", "The lowest optical vibration's kinetic energy is 68% Sb and 32% Mn, and the highest one's 72% Mn and 21% Sb.", "Where the gap without exact exchange is narrow or closed, as it is here, HSE06's electronic permittivity can be far off.", "Whether it has a gap depends on its magnetic state, since it is a metal in at least one other that was tried.", "The structure's symmetry forbids piezoelectricity.", "For comparison, the crystal was relaxed again and calculated wholly in PBEsol, with a U of 3.9 eV on Mn, without dispersion forces. Its volume there is 2.3% larger. Its gap on the k-mesh is then 0.63 eV. That gives a mean electronic permittivity of 11.67 and a static one of 16.4, with the lowest vibration at 70 cm⁻¹. That relaxation, and any run in PBEsol with phonons or Berry phases, count in this record's times, but not in its values."]}, "run_times": {"this_property": ["r²SCAN+rVV10 finite-difference Γ-point phonons with their ground state (5 atoms, 240 k-points, spin-polarised): 65 s on 16 vCPUs (AMD EPYC).", "r²SCAN+rVV10 single point with Berry-phase polarisation (5 atoms, 405 k-points, spin-polarised): 16 s on 4 vCPUs (AMD EPYC).", "r²SCAN+rVV10 single point with Berry-phase polarisation, 5 runs (5 atoms, 405 k-points, spin-polarised): 9 to 13 s each on 16 vCPUs (AMD EPYC), summing to 58 s.", "HSE06 single point (5 atoms, 75 k-points, spin-polarised): 19 s on 16 vCPUs (AMD EPYC).", "HSE06 DFPT permittivity and Born charges with their ground state (5 atoms, 75 k-points, 600-point k-mesh for the field's response in a reduced basis, 1,152-point k-mesh for the sum of the electric susceptibility, 18-point k-mesh for the exact exchange in that response, spin-polarised): 9.5 min on 32 vCPUs (AMD EPYC).", "PBEsol+U single point, 3 runs (5 atoms, spin-polarised): from 10 s (75 k-points) to 23 s (384 k-points) on 4 vCPUs (AMD EPYC), summing to 51 s.", "PBEsol+U relaxation (5 atoms, 196 k-points, spin-polarised, 6 steps): 28 s on 4 vCPUs (AMD EPYC).", "PBEsol+U single point with band energies, 4 runs (5 atoms, 320 k-points, spin-polarised): from 21 s (bands at 4 k-points) to 45 s (bands at 117 k-points) on 4 vCPUs (AMD EPYC), summing to 1.9 min.", "PBEsol+U DFPT Γ-point phonons, permittivity and Born charges with their ground state (5 atoms, 240 k-points, 756-point k-mesh for the density and further k-points of its own for the field's response, spin-polarised): 47 s on 16 vCPUs (AMD EPYC).", "Together these used 6.2 vCPU-hours."]}}